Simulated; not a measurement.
{"formula": "Nb3TeICl6", "space_group": "P3m1", "property": "spin–orbit splittings at the band edges", "method": {"name": "r²SCAN with spin–orbit coupling", "program": "dft", "known_error": "In our tests on 11 semiconductors with no atom heavier than tellurium, r²SCAN's split-off energies were typically 5% under the measured ones (in Carrier and Wei, arXiv:cond-mat/0403409), while its gaps are usually too narrow, and its spin splittings have had only one test against measurement (Sakano et al., arXiv:1205.3005)."}, "notes": ["The bands, and so the gap, were made self-consistent with spin–orbit coupling, with no atom moved.", "Coordinates of k are in the reciprocal axes of the conventional cell."], "caution": "Some of these results are doubtful; see the notes after them.", "structure": {"cell": {"a": 7.022, "c": 6.645}, "sites": [["Nb", "3d", 0.1379, 0.8621, 0], ["Te", "1a", 0, 0, 0.3203], ["I", "1b", "1/3", "2/3", 0.7284], ["Cl", "3d", 0.4976, 0.5024, 0.1898], ["Cl", "3d", 0.8357, 0.1643, 0.7688]], "relaxed_in": "r²SCAN+rVV10", "starting_structure": "a calculated one, made by putting other elements into a structure from the Materials Project or the Crystallography Open Database and relaxing it with the learned potential PET-OMat"}, "values": {"r²SCAN_gap_without_the_coupling_eV": 0.9, "r²SCAN_gap_with_the_coupling_eV": 0.89, "valence_top_at": "near k = (0.01, 0.49, 0.05)", "conduction_bottom_at": "M", "valence_spin_splitting_meV": 7, "valence_spin_splitting_coefficient_α_eV_Å": 0.08, "conduction_spin_splitting_meV": 0, "conduction_spin_splitting_coefficient_α_eV_Å": "under 0.05"}, "ground_state": {"method": "r²SCAN+rVV10", "program": "dft", "energy_above_hull_meV_per_atom": 8, "magnetic_order": "none"}, "notes_on_the_results": {"notes": ["r²SCAN's gap with the coupling, 0.89 eV, is well under HSE06's with spin–orbit coupling, 1.56, which can make the spin splittings many times too large.", "Without the coupling, neither edge is a threefold level that lies clear of the other bands, so no split-off energy is given.", "Spins at the valence edge: the band's two branches lie 7.0 meV apart. The edge lies 0.050 Å⁻¹ from M, where time reversal makes them meet, and 1.2 meV higher than the band there. Near M they part by 2αk, with a linear coefficient α of 0.08 eV Å roughly across [3 2 1] and next to nothing along it. The spins turn the opposite way to k as k goes round the point, in Dresselhaus's pattern. Their component along any one axis makes up at most 55% of their squared length, with each direction of k weighted by its splitting squared. The points that are equivalent to it, or nearly, have other axes, and over them all the share is 37%. Rashba's pattern makes up 11% of the spins' squared length, with the same weights.", "Spins at the conduction edge: the band's two branches lie within 1 meV of each other. Near M they have no splitting that is linear in k, or one with a coefficient under 0.05 eV Å. The fit gives about 0.049, which is too small to be resolved here.", "The remaining notes are on the crystal's structure and ground state.", "At its size, the gap in r²SCAN+rVV10 is typically 20 to 40% too narrow, by our tests, and can be under half the real one."]}, "run_times": {"this_property": ["r²SCAN single point, 2 runs (11 atoms): 4 s (48 k-points) and 9 s (144 k-points) on 4 vCPUs (AMD EPYC).", "r²SCAN single point with band energies (11 atoms, 5×5×5 k-mesh, bands at 74 k-points): 16 s on 16 vCPUs (Intel Xeon).", "r²SCAN single point with band energies (11 atoms, 5×5×5 k-mesh, bands at 29 k-points): 32 s on 4 vCPUs (Intel Xeon).", "r²SCAN+SOC single point with band energies (11 atoms, 4×4×4 k-mesh, with a search for the band edges over many further k-points): 80 s on 16 vCPUs (Intel Xeon).", "Together these used 29 vCPU-minutes."]}}